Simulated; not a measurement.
{"formula": "LiZnCrF6", "space_group": "P-31c", "property": "relaxed structure and formation energy", "method": {"name": "r²SCAN+U (U = 1 eV on Cr)", "program": "dft", "known_error": "On oxides and halides with a U in our tests, it missed measured formation enthalpies by 0.03 eV per atom and volumes by 1% on average. Its competing phases and elements may have used any of our builds. Put on one zero, their energies agreed within 0.13 meV per atom in nine of ten, but about one magnetic run in fifty ended in another state."}, "notes": ["A learned potential took the relaxation's first steps, and DFT finished it. No distortion of lower symmetry was looked for, except any that an order of spins or orbitals brings, so the crystal may be unstable against one.", "The hull is built from a list of measured and predicted phases of these elements, in the same method. Most of those were relaxed by a learned potential and then loosely by DFT, which in a few left the potential's cell as it was.", "The energies of the metals with a U, and of O₂, F₂ and Cl₂, each have a shift that is fitted to measured formation enthalpies.", "In our tests on fluorides of Cr and Co, the method favoured the metal's higher valence by about 0.2 eV per metal atom, which bears on the energy above the hull.", "The formation energy is relative to bcc Li, hcp Zn, Cr's fitted energy and F₂'s fitted energy.", "Our list of phases has no other structure of this formula, so none was compared.", "In our tests on five chlorides and bromides, the gap in r²SCAN with a U was up to 1.5 eV too narrow. We have tested no fluoride, whose gap may be several eV too narrow.", "r²SCAN+U can choose the wrong magnetic order, or give one to a crystal that really has none."], "caution": "Some of these results are doubtful; see the notes after them.", "values": {"formation_energy_eV_per_atom": -2.944, "energy_above_hull_meV_per_atom": 0, "band_gap_eV": 3.96, "gap_is_direct": true, "least_direct_gap_eV": 3.96, "density_g_per_cm3": 4.19, "volume_Å3_per_atom": 10.5, "magnetic_order": "ferromagnetic", "kind_of_order_is_decided_in_this_method": false, "net_moment_μB_per_formula_unit": 3.0, "dimensions_of_bonding": 3, "is_polar": false, "nearest_neighbours_Å": {"Cr–F": 1.91, "Li–F": 1.99, "Zn–F": 2.05}, "neighbours": {"Li": "6 F at 1.99 Å [LiF₆ octahedron, angles 84 to 94°]", "Zn": "6 F at 2.05 Å [ZnF₆ octahedron]", "Cr": "6 F at 1.91 Å [CrF₆ octahedron]", "F": "1 Cr at 1.91 Å, 1 Li at 1.99 Å and 1 Zn at 2.05 Å"}, "shortest_distances_of_other_pairs_Å": {"Li–Cr": 2.86, "Li–Zn": 3.62, "Zn–Cr": 3.62}, "lowest_mixture_of_other_formulas": [{"formula": "LiCrF4", "space_group": "P2_1/c", "share_of_atoms": 0.667, "formation_energy_eV_per_atom": -3.106, "structure_is_by_analogy": true}, {"formula": "ZnF2", "space_group": "P4_2/mnm", "share_of_atoms": 0.333, "formation_energy_eV_per_atom": -2.605, "structure_is_from": "the Materials Project"}], "energy_above_that_mixture_meV_per_atom": -5}, "structure": {"cell": {"a": 4.956, "c": 8.89}, "sites": [["Li", "2c", "1/3", "2/3", 0.25], ["Zn", "2b", 0, 0, 0], ["Cr", "2d", "2/3", "1/3", 0.25], ["F", "12i", 0.0115, 0.345, 0.6309]], "relaxed_in": "r²SCAN+U (U = 1 eV on Cr)", "before_relaxation": {"source": "a guess, made by putting other elements into another crystal's structure, and relaxing or resizing it with learned potentials", "space_group": "P-31c", "cell": {"a": 4.946, "c": 8.887}, "sites": [["Li", "2c", "1/3", "2/3", 0.25], ["Zn", "2b", 0, 0, 0], ["Cr", "2d", "2/3", "1/3", 0.25], ["F", "12i", 0.0099, 0.3445, 0.6312]]}}, "notes_on_the_results": {"notes": ["The lowest orders that were compared lie within 1 meV per magnetic atom of each other, so in this method the crystal would order only below about 10 K, if at all, unless other pairs of spins couple more strongly.", "Through its 6 F, Li shares edges with 3 Cr, and corners with 6 Zn. Through its 6 F, Zn shares corners with 6 Li and 6 Cr. Through its 6 F, Cr shares edges with 3 Li, and corners with 6 Zn.", "The relaxed crystal is itself among the listed phases, one built by analogy with a form of LiCdCrF₆.", "The magnetic order is undecided, since the lowest states are too close to rank with confidence.", "The gap depends on the order: in r²SCAN+U and on the same k-points, another state, with opposed spins and no net moment, has a gap that is 0.10 eV wider.", "Occupations of the d shells' natural orbitals, out of 1 for each spin, with U = 1 eV on Cr: Cr, majority 0.98 × 3, 0.24 × 2 and minority 0.20 × 2, 0.09 × 2, 0.08.", "The band gap is direct, at a point near k = (0.54, −0.25, 0.34). Both edges of the gap belong to the majority spin. The conduction bands are as low at a point near k = (0.67, −0.33, 0.3), to within 0.01 eV. Here k is in the reciprocal axes of the conventional cell."]}, "run_times": {"relaxation_and_ground_state": ["The learned potential PET-OMat, first guess at the structure, which DFT may not use (18 atoms): 7 s on 4 vCPUs (AMD EPYC).", "r²SCAN+U single point, 5 runs (18 atoms): from 7 s (48 k-points, light settings) to 16 s (75 k-points, spin-polarised) on 4 vCPUs (Intel Xeon), summing to 62 s.", "r²SCAN+U single point, 6 runs (spin-polarised): from 5 s (36 atoms, 24 k-points, light settings) to 50 s (36 atoms, 160 k-points) on 16 vCPUs, summing to 91 s.", "r²SCAN+U relaxation (18 atoms, 75 k-points, spin-polarised, 6 steps): 8 s on 16 vCPUs (Intel Xeon).", "r²SCAN+U single point with band energies, 3 runs (18 atoms, 320 k-points, spin-polarised): from 10 s (bands at 21 k-points) to 35 s (bands at 51 k-points) on 16 vCPUs (Intel Xeon), summing to 61 s.", "Together these used 47 vCPU-minutes."]}}